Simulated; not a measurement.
{"formula": "CuAlO2", "space_group": "R-3m", "property": "spin–orbit splittings at the band edges", "method": {"name": "r²SCAN with spin–orbit coupling", "program": "dft", "known_error": "In our tests on 11 semiconductors with no atom heavier than tellurium, r²SCAN's split-off energies were typically 5% under the measured ones (in Carrier and Wei, arXiv:cond-mat/0403409), while its gaps are usually too narrow, and its spin splittings have had only one test against measurement (Sakano et al., arXiv:1205.3005)."}, "notes": ["The bands, and so the gap, were made self-consistent with spin–orbit coupling, with no atom moved.", "The crystal has an inversion, which with time reversal keeps every level twofold, so no band's spins are split.", "Coordinates of k are in the reciprocal axes of the conventional cell.", "The remaining notes are on the crystal's structure and ground state.", "r²SCAN puts Cu's and Ag's filled d levels too high, so such a compound's gap is typically 0.8 to 1.5 eV too narrow, and can close."], "values": {"r²SCAN_gap_without_the_coupling_eV": 2.24, "r²SCAN_gap_with_the_coupling_eV": 2.24, "valence_top_at": "near k = (0.18, 0.41, 1)", "conduction_bottom_at": "Γ", "valence_spin_splitting_meV": 0, "valence_spin_splitting_coefficient_α_eV_Å": 0, "conduction_spin_splitting_meV": 0, "conduction_spin_splitting_coefficient_α_eV_Å": 0}, "structure": {"cell": {"a": 2.845, "c": 16.943}, "sites": [["Cu", "3a", 0, 0, 0], ["Al", "3b", 0, 0, 0.5], ["O", "6c", 0, 0, 0.1098]], "relaxed_in": "r²SCAN", "starting_structure": "a calculated one from the Materials Project"}, "ground_state": {"method": "r²SCAN", "program": "dft", "energy_above_hull_meV_per_atom": 0, "magnetic_order": "none"}, "notes_on_the_results": {"notes": ["Without the coupling, neither edge is a threefold level that lies clear of the other bands, so no split-off energy is given."]}, "run_times": {"this_property": ["r²SCAN+SOC single point with band energies (4 atoms, 256 k-points, with a search for the band edges): 10 s on 4 vCPUs (AMD EPYC)."]}}